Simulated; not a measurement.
{"formula": "AmPd2", "space_group": "Fd-3m", "property": "magnetic ground state among collinear orders", "method": {"name": "r²SCAN", "program": "dft", "known_error": "On compounds of Ce, Yb and the actinides in our tests, it told rightly whether a magnet has a net moment or is an antiferromagnet in 29 of 41, and gave moments to 30 of 43 that have no magnetic order."}, "notes": ["The moments are spins alone, and a site's is that within a sphere whose radius is about 0.4 of its atom's shortest bond.", "The values with spin–orbit coupling rest on a further run, with no atom moved and the spins started along c. All the others leave it out.", "The polarisation is averaged over about 0.1 eV.", "One compound that might be among its lowest competing phases, Am₁₀Pd₂₁ (structure by analogy, space group C2/m, with 62 atoms in its primitive cell), went uncalculated, so the energy above the hull may be too low.", "Nearly all the compounds of Am from which the hull is built are copies of like elements' compounds, so a missing competing phase is likelier than usual.", "A partly filled 5f shell has several states in r²SCAN, and a calculation can end in one that is up to 0.1 eV per atom above the lowest, with another gap and another ranking of the magnetic orders. In our tests, r²SCAN's volumes for metals with moments on americium ran from 4 to 15% too large. In our tests against measurement, r²SCAN bound trivalent americium too weakly, by about 0.8 eV for each Am atom, and tetravalent by 0.4. So it can make americium divalent where it really isn't.", "The moments on americium are the spins alone, without the orbital moment. In trivalent americium, the usual kind, the orbital moment cancels the spin, so americium may really have no moment.", "DFT can miss strong correlation in the 5f bands of americium, so the real states at the Fermi level may be quite different.", "r²SCAN can give a metal moments that are too large, or that the real one lacks, and can choose the wrong order."], "caution": "Some of these results are doubtful; see the notes after them.", "structure": {"origin_choice": 2, "cell": {"a": 7.734}, "sites": [["Am", "8a", 0.125, 0.125, 0.125], ["Pd", "16d", 0.5, 0.5, 0.5]], "relaxed_in": "r²SCAN", "starting_structure": "a guess, made by putting other elements into another crystal's structure, with its cell estimated from like compounds, by learned potentials and a fit to DFT's volumes"}, "values": {"magnetic_order": "ferromagnetic", "kind_of_order_is_decided_in_this_method": true, "net_moment_μB_per_formula_unit": 7.03, "magnetisation_T": 1.42, "site_moments_μB": {"Am": 6.57, "Pd": -0.04}, "spin_polarisation_at_fermi_level_percent": 68, "with_spin_orbit": {"sizes_of_spin_moments_μB": {"Am": 6.31}, "net_spin_moment_μB_per_formula_unit": 6.75}, "without_it_on_the_same_k_points": {"sizes_of_spin_moments_μB": {"Am": 6.58}, "net_spin_moment_μB_per_formula_unit": 7.02}, "list_of_orders": [{"order": "parallel spins", "energy_meV_per_magnetic_atom": 0}, {"order": "spins opposed in 1/4 of the Am–Am pairs at 3.35 Å and 7/12 at 6.41 Å", "energy_meV_per_magnetic_atom": 32}, {"order": "spins opposed in 1/4 of the Am–Am pairs at 3.35 Å and 3/4 at 6.41 Å", "energy_meV_per_magnetic_atom": 39}, {"order": "spins opposed in half of the Am–Am pairs at 3.35 Å and half at 6.41 Å", "energy_meV_per_magnetic_atom": 44}, {"order": "spins opposed in all of the Am–Am pairs at 3.35 Å and all at 6.41 Å", "energy_meV_per_magnetic_atom": 80}]}, "ground_state": {"method": "r²SCAN", "program": "dft", "energy_above_hull_meV_per_atom": 0}, "notes_on_the_results": {"notes": ["By their coarse meshes of k-points, the list's energies can be several meV off.", "This is the lowest state found from six collinear starts. The list's distances and energies, per Am, are from rougher runs with fewer k-points, on the structure relaxed from parallel spins. With the full k-points, and relaxed only where that promised a gain, the best other state of short period (spins opposed in 1/4 of the pairs at 3.35 Å and 3/4 at 6.41 Å) lies 39 meV per Am higher. An order that turns over less often, as with two layers up and two down, or unevenly, as with one spin in four, lies closer to parallel spins, at +32 meV per Am in the rougher runs, but isn't counted as the best other state. The list leaves out further states, from +51 up.", "Spin–orbit coupling takes the ground state's density of states at the Fermi level from 0.72 to 1.48 per eV per atom. So large a change may come from a sharp peak, and is then unreliable."]}}